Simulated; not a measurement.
{"formula": "RbFeCrS3", "space_group": "P2_1/m", "property": "orbital make-up of the electronic states", "method": {"name": "r²SCAN, with Löwdin's projections of the states", "program": "our DFT code", "known_error": "In our tests on 61 crystals, our DFT code and VASP agreed within 0.05 eV on a centre and 1 point on a share nine times in ten, but another choice of orbitals often changes a share by 10 to 60% of itself, and typically moves a centre by 0.1 eV, or by 0.3 for an early metal's d and 0.7 for a metal's p."}, "notes": ["Our DFT code projects the states on free atoms' orbitals, made orthogonal by Löwdin's method, and our own script averages over energy, so counts and shares are approximate.", "A shell's centre is the mean energy of the middle 80% of its filled states, over all its element's atoms, and its marks are the means around their 10% and 90% points. Its count includes its share of the bonds, so a formally empty shell has one too.", "Energies are from the Fermi level, and states are counted down to −12 eV, or −17 for Rb 4p, Cr 3d and S 3p. A shell may have gaps between its marks, so its centre is a mean and needn't be a level. Weight in a distant band can pull a mark far out, and the centre too.", "Densities of states are of both spins, and are converged to about 5%, except beside narrow peaks and in dips. Those at the Fermi level are averaged over about 0.1 eV, so beside a steep edge they take in its tail.", "The empty d shell of Rb isn't projected on, though those of Ca, Sr and Ba are. So the other atoms' figures take in part of that weight, and can read up to about a fifth higher than they would beside one of those three.", "The rest of the states lies in shells that aren't named, such as most elements' outer s, or in no orbital, as between the atoms. Most metals' empty p shells aren't projected on, so their neighbours' counts and shares take in part of that weight.", "These states are calculated without spin–orbit coupling, which would split Rb 4p.", "The remaining notes are on the crystal's structure and ground state.", "r²SCAN can give a metal moments that are too large, or that the real one lacks, and can choose the wrong order.", "r²SCAN puts the magnetic metals Cr, Fe and Co too low in energy beside many of their compounds, so this crystal's energy above the hull may be too high."], "caution": "The crystal's structure or ground state is in some doubt; see the notes after the results.", "values": {"filled_shells": {"Rb 4p": {"electrons_per_atom": 6.0, "centre_eV": -11.68, "lower_mark_eV": -12.2, "upper_mark_eV": -11.5}, "Fe 3d": {"electrons_per_atom": 6.4, "centre_eV": -3.47, "lower_mark_eV": -5.5, "upper_mark_eV": -1.0}, "Cr 3d": {"electrons_per_atom": 4.7, "centre_eV": -2.74, "lower_mark_eV": -5.7, "upper_mark_eV": -1.4}, "S 3p": {"electrons_per_atom": 4.8, "centre_eV": -3.54, "lower_mark_eV": -5.5, "upper_mark_eV": -1.4}}, "states_at_the_fermi_level_per_eV_per_atom": 0.13, "mean_states_per_eV_per_atom_in_ranges_from_the_fermi_level": {"−1.5 to 0 eV": 0.4, "−0.3 to 0 eV": 0.13, "0 to 0.3 eV": 0.18, "0 to 1.5 eV": 0.33}, "shares_at_the_fermi_level_percent": {"Fe 3d": 69, "S 3p": 17, "Cr 3d": 5, "the rest": 8}, "states_at_the_fermi_level_per_eV_per_atom_of_its_element": {"Fe 3d": 0.53, "Cr 3d": 0.042, "S 3p": 0.044}}, "structure": {"cell": {"a": 8.509, "b": 3.643, "c": 9.359, "beta": 114.75}, "sites": [["Rb", "2e", 0.232, 0.25, 0.2474], ["Fe", "2e", 0.0828, 0.25, 0.6001], ["Cr", "2e", 0.6696, 0.25, 0.1468], ["S", "2e", 0.1347, 0.25, 0.8562], ["S", "2e", 0.5233, 0.25, 0.868], ["S", "2e", 0.771, 0.25, 0.4419]], "relaxed_in": "r²SCAN", "starting_structure": "a calculated one from the Alexandria database"}, "ground_state": {"method": "r²SCAN", "program": "our DFT code", "energy_above_hull_meV_per_atom": 14, "magnetic_order": "ferrimagnetic", "kind_of_order_is_decided_in_this_method": false}, "notes_on_the_results": {"notes": ["Within 1.5 eV of the Fermi level the density of states, per eV and atom and averaged over about 0.1 eV, is highest (1.01) at the lower end of that range. Within 1.5 eV of the Fermi level it is lowest (0.11) at +0.05 eV.", "The remaining notes are on the crystal's structure and ground state.", "The magnetic order is undecided, since the lowest states are too close to rank with confidence.", "The ground state's bands, in r²SCAN, touch or overlap only slightly, and that functional can close a real gap."]}, "run_times": {"this_property": ["Our DFT code, r²SCAN single point with density of states (12 atoms, 250 k-points, 1,296-point k-mesh for the density of states, spin-polarised): 2.5 min on 16 vCPUs (Intel Xeon)."]}}